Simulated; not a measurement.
{"formula": "PdCuAu2", "space_group": "P4/mmm", "property": "electric field gradients and quadrupole couplings", "method": {"name": "r²SCAN", "program": "our DFT code", "known_error": "These runs use's own PAW data, which differ from the ground state's."}, "notes": ["The gradients are for atoms at rest. Vzz is the tensor's principal value of largest size. A coupling is the size of eQVzz/h, for the isotope's tabulated quadrupole moment Q (Stone, IAEA, INDC(NDS)-0833, 2021).", "Spin–orbit coupling is left out, which can move the gradients at and beside Au. In our tests it moved some heavy elements' by next to nothing, and Bi's in Bi₂Se₃ by over half."], "caution": "Some of these results are doubtful; see the notes after them.", "values": {"sites": {"Pd": {"Vzz_1e21_V_per_m2": -2.72, "asymmetry": 0.0, "isotope": "105Pd", "quadrupole_coupling_size_MHz": 43.4, "highest_NQR_line_MHz": 13.0}, "Cu": {"Vzz_1e21_V_per_m2": 0.4, "asymmetry": 0.0, "isotope": "63Cu", "quadrupole_coupling_size_MHz": 2.11, "highest_NQR_line_MHz": 1.06}, "Au": {"Vzz_1e21_V_per_m2": -8.76, "asymmetry": 0.6, "Vzz_axis": "at right angles to c", "isotope": "197Au", "quadrupole_coupling_size_MHz": 116, "highest_NQR_line_MHz": 61.3}}}, "structure": {"cell": {"a": 3.959, "c": 3.941}, "sites": [["Pd", "1a", 0, 0, 0], ["Cu", "1c", 0.5, 0.5, 0], ["Au", "2e", 0, 0.5, 0.5]], "relaxed_in": "r²SCAN", "starting_structure": "a calculated one from the Alexandria database"}, "ground_state": {"method": "r²SCAN", "program": "our DFT code", "energy_above_hull_meV_per_atom": 14, "magnetic_order": "none"}, "notes_on_the_results": {"notes": ["By Löwdin's projections in our DFT code, Au's d orbitals hold 9.75 electrons, and dxy + dx²−y² − (dxz + dyz)/2 − dz² is +0.01, with z along the axis of Vzz. These counts move charge from anions to cations, so they compare only between sites with like neighbours, and to about 0.03 electron. A positive imbalance makes Vzz more positive, but uneven p orbitals, which aren't counted, often outweigh it.", "The gradient at Pd is what is left of large parts that cancel. In our repeats of gradients over 0.3 × 10²¹ V/m² that passed our other checks, our DFT code's and VASP's sizes differed by over a quarter at 3 of 36 sites of Pd.", "The gradient at Au is less sure than the known error says. Those of linear gold(I) were 11 to 38% too small, and those of square-planar gold(III) up to 1.9 mm/s off, most of all where the measured one is near zero.", "At Pd and Cu, a coarser mesh of k-points may change the gradient by up to a quarter, or by 0.04 × 10²¹ V/m² where it is small.", "The remaining notes are on the crystal's structure and ground state.", "Learned potentials relaxed some other structures of this formula and put them higher, and DFT didn't calculate them, so one may still be lower."]}, "run_times": {"this_property": ["Our DFT code, r²SCAN single point with electric field gradients (4 atoms, 15,680 k-points): 66 s on 4 vCPUs (Intel Xeon).", "Our DFT code, r²SCAN single point with electric field gradients on a coarser k-mesh as a check (4 atoms, 6,300 k-points): 30 s on 4 vCPUs (Intel Xeon).", "Our DFT code, r²SCAN single point (4 atoms, 3,380 k-points): 26 s on 4 vCPUs (AMD EPYC).", "Together these used 8.1 vCPU-minutes."]}}